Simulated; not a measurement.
{"formula": "AuSe", "space_group": "C2/m", "property": "Bader charges", "method": {"name": "r²SCAN+rVV10, with Bader's analysis of the density", "program": "our DFT code", "known_error": "In our tests on over 100 crystals, our DFT code's and VASP's mean charges of an element differed by 0.01 e in the median, and by about 0.3 e at most, in perchlorates, where our DFT code's match a calculation with all the electrons."}, "notes": ["Sites are numbered by element in the order of the structure's list, and are given only where an element's atoms differ by 0.05 e or more.", "A Bader charge is not an oxidation state: in a salt it's usually smaller, and in an alloy it also counts how the atoms share the space.", "Our own script averages the atoms' charges, and gives any maximum of the density on a bond between two like atoms of a non-metal or metalloid to those atoms.", "Electrons between the atoms, as in an electride, count as an atom's unless the density has a maximum there.", "The values leave out spin–orbit coupling."], "values": {"mean_charges_e": {"Au": 0.09, "Se": -0.09}, "charges_of_unlike_sites_e": {"Au1": 0.16, "Au2": 0.03}, "mean_basin_volumes_Å3": {"Au": 23.5, "Se": 23.5}}, "structure": {"cell": {"a": 12.225, "b": 3.725, "c": 8.444, "beta": 102.21}, "sites": [["Au", "4i", 0.037, 0, 0.2963], ["Au", "4i", 0.3501, 0, 0.9879], ["Se", "4i", 0.3253, 0, 0.6936], ["Se", "4i", 0.3988, 0, 0.2824]], "relaxed_in": "r²SCAN+rVV10", "starting_structure": "a measured one from the Crystallography Open Database"}, "ground_state": {"method": "r²SCAN+rVV10", "program": "our DFT code", "energy_above_hull_meV_per_atom": 0, "magnetic_order": "none"}, "run_times": {"this_property": ["Our DFT code, r²SCAN+rVV10 single point with Bader charges (8 atoms, 480 k-points): 17 s on 16 vCPUs (AMD EPYC)."]}}